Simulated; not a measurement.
{"formula": "Ag7Zn2GaSn2", "space_group": "Cmmm", "property": "electric field gradients and quadrupole couplings", "method": {"name": "r²SCAN", "program": "dft", "known_error": "In our tests on 74 crystals, 83 quadrupole couplings of various elements lay typically 10% from the measured ones, and within 25% four times in five, though small ones can be far off."}, "notes": ["The gradients are for atoms at rest. Vzz is the tensor's principal value of largest size. A coupling is the size of eQVzz/h, for the isotope's tabulated quadrupole moment Q (Stone, IAEA, INDC(NDS)-0833, 2021). A site's number counts its element's sites in the structure's order.", "Spin–orbit coupling is left out, which can move the gradients at and beside Sn. In our tests it moved some heavy elements' by next to nothing, and Bi's in Bi₂Se₃ by over half.", "The remaining notes are on the crystal's structure and ground state.", "r²SCAN puts grey tin, the reference for Sn, about 0.1 eV per atom too far below white tin, the metal (against the real difference in Mehl et al., arXiv:2010.07168). So a metal's formation energy can be about 0.1 eV too high for each Sn atom, as our fit to measured intermetallics also finds, with a wide scatter. That changes its energy above the hull only where elemental Sn is a competing phase."], "caution": "Some of these results are doubtful; see the notes after them.", "values": {"sites": {"Ag1": {"Vzz_1e21_V_per_m2": -2.5, "asymmetry": 0.2}, "Ag2": {"Vzz_1e21_V_per_m2": 7.43, "asymmetry": 0.06}, "Ag3": {"Vzz_1e21_V_per_m2": -2.07, "asymmetry": 0.36}, "Zn": {"Vzz_1e21_V_per_m2": 1.62, "asymmetry": 0.84, "isotope": "67Zn", "quadrupole_coupling_size_MHz": 4.79, "highest_NQR_line_MHz": 1.3}, "Ga": {"Vzz_1e21_V_per_m2": -1.26, "asymmetry": 0.16, "Vzz_axis": "along a (towards a neighbouring Ag)", "isotope": "69Ga", "quadrupole_coupling_size_MHz": 5.19, "highest_NQR_line_MHz": 2.61}, "Sn": {"Vzz_1e21_V_per_m2": 6.68, "asymmetry": 0.58}}}, "structure": {"cell": {"a": 5.765, "b": 6, "c": 12.824}, "sites": [["Ag", "2a", 0, 0, 0], ["Ag", "4h", 0.2372, 0, 0.5], ["Ag", "8m", 0.25, 0.25, 0.1561], ["Zn", "4k", 0, 0, 0.3121], ["Ga", "2b", 0.5, 0, 0], ["Sn", "4l", 0, 0.5, 0.3173]], "relaxed_in": "r²SCAN", "starting_structure": "a calculated one from the Alexandria database"}, "ground_state": {"method": "r²SCAN", "program": "dft", "energy_above_hull_meV_per_atom": 109, "magnetic_order": "none"}, "notes_on_the_results": {"notes": ["At Ga, a coarser mesh of k-points changes the gradient by 14%.", "By Löwdin's projections, Ga's p orbital along the axis of Vzz holds 0.90 electrons, and the two across it 0.87 each on average. These counts move charge from anions to cations, so they compare only between sites with like neighbours, and to about 0.03 electron. In our tests an imbalance of under 0.2 electron followed the gradient poorly.", "At Ag1, Ag2, Ag3, Zn and Sn, a coarser mesh of k-points may change the gradient by up to a quarter, or by 0.04 × 10²¹ V/m² where it is small.", "Where the asymmetry is near 1, Vzz's sign and axis say little."]}, "run_times": {"this_property": ["r²SCAN single point with electric field gradients, 2 runs (12 atoms): 18 s (432 k-points) and 40 s (864 k-points) on 16 vCPUs (Intel Xeon).", "r²SCAN single point (12 atoms, 432 k-points): 28 s on 16 vCPUs (Intel Xeon).", "Together these used 23 vCPU-minutes."]}}